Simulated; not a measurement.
{"formula": "MgTiB4", "space_group": "P6/mmm", "property": "relaxed structure and formation energy", "method": {"name": "r²SCAN", "program": "dft", "known_error": "On alloys and other crystals with few anions or none in our tests, it missed measured formation enthalpies by 0.05 eV per atom and volumes by 1.5% on average. Its competing phases and elements may have used any of our builds. Put on one zero, their energies agreed within 0.13 meV per atom in nine of ten, but about one magnetic run in fifty ended in another state."}, "notes": ["A learned potential took the relaxation's first steps, and DFT finished it. No distortion of lower symmetry was looked for, except any that an order of spins or orbitals brings, so the crystal may be unstable against one.", "The hull is built from a list of measured and predicted phases of these elements, in the same method. Most of those were relaxed by a learned potential and then loosely by DFT, which in a few left the potential's cell as it was.", "In our tests the cohesive energies of 22 transition metals missed by 0.4 eV per atom on average, and a compound carries its elements' errors in proportion.", "The states at the Fermi level are averaged over about 0.1 eV.", "The formation energy is relative to hcp Mg, ω-Ti (lower in r²SCAN than its usual form) and α-rhombohedral B.", "Our list of phases has no other structure of this formula, so none was compared."], "structure": {"cell": {"a": 3.038, "c": 6.807}, "sites": [["Mg", "1a", 0, 0, 0], ["Ti", "1b", 0, 0, 0.5], ["B", "4h", "1/3", "2/3", 0.2656]], "relaxed_in": "r²SCAN", "before_relaxation": {"source": "a calculated one from the Open Quantum Materials Database", "space_group": "P6/mmm", "cell": {"a": 3.038, "c": 6.81}, "sites": [["Mg", "1a", 0, 0, 0], ["Ti", "1b", 0, 0, 0.5], ["B", "4h", "1/3", "2/3", 0.2652]]}}, "values": {"formation_energy_eV_per_atom": -0.625, "energy_above_hull_meV_per_atom": 24, "cohesive_energy_eV_per_atom": 5.82, "band_gap_eV": 0.0, "states_at_fermi_level_per_eV_per_atom": 0.13, "unenhanced_sommerfeld_coefficient_mJ_per_K2_per_mol_of_atoms": 0.31, "density_g_per_cm3": 3.52, "volume_Å3_per_atom": 9.07, "magnetic_order": "none", "dimensions_of_bonding": 3, "is_polar": false, "nearest_neighbours_Å": {"B–B": 1.75, "Ti–B": 2.37, "Mg–B": 2.52}, "neighbours": {"Mg": "12 B at 2.52 Å and 6 Mg at 3.04 Å", "Ti": "12 B at 2.37 Å and 6 Ti at 3.04 Å", "B": "3 B at 1.75 Å, 3 Ti at 2.37 Å and 3 Mg at 2.52 Å"}, "shortest_distances_of_other_pairs_Å": {"Mg–Ti": 3.4}, "lowest_mixture_of_other_formulas": [{"formula": "MgB2", "space_group": "P6/mmm", "share_of_atoms": 0.5, "formation_energy_eV_per_atom": -0.182, "structure_is_from": "the Materials Project"}, {"formula": "TiB2", "space_group": "P6/mmm", "share_of_atoms": 0.5, "formation_energy_eV_per_atom": -1.115, "structure_is_from": "the Materials Project"}], "energy_above_that_mixture_meV_per_atom": 24}, "notes_on_the_results": {"notes": ["The relaxed crystal is itself among the listed phases, one from OQMD.", "No moments survive from a start with parallel spins."]}, "run_times": {"relaxation_and_ground_state": ["The learned potential PET-MAD, first guess at the structure, which DFT may not use (6 atoms): 17 s on 4 vCPUs (AMD EPYC).", "r²SCAN single point, 4 runs (6 atoms): from 5 s (864 k-points, light settings) to 7 s (2,048 k-points) on 4 vCPUs (AMD EPYC), summing to 24 s.", "r²SCAN relaxation, 2 runs (6 atoms): 10 s (864 k-points, 8 steps) and 12 s (2,048 k-points, 5 steps) on 4 vCPUs (AMD EPYC).", "r²SCAN single point with band energies (6 atoms, 1,014 k-points, bands at 320 k-points): 8 s on 4 vCPUs (AMD EPYC).", "Together these used 4.7 vCPU-minutes."]}}